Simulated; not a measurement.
{"formula": "Ti10BBi6", "space_group": "P-31m", "property": "magnetic ground state among collinear orders", "method": {"name": "r²SCAN", "program": "dft", "known_error": "On metals with no moment on V to Ni or in an f shell in our tests, it told rightly whether a magnet has a net moment or is an antiferromagnet in 4 of 7, gave moments to 7 of 18 that have no magnetic order, and made weak magnets' moments several times too large. Its competing phases and elements may have used any of our builds. Put on one zero, their energies agreed within 0.13 meV per atom in nine of ten, but about one magnetic run in fifty ended in another state."}, "notes": ["The moments are spins alone, and a site's is that within a sphere whose radius is about 0.4 of its atom's shortest bond.", "A label such as Ti1 counts that element's sites, in the structure's order.", "The values with spin–orbit coupling rest on a further run, with no atom moved and the spins started along c. All the others leave it out.", "r²SCAN can give a metal moments that are too large, or that the real one lacks, and can choose the wrong order."], "caution": "Some of these results are doubtful; see the notes after them.", "values": {"magnetic_order": "ferrimagnetic", "kind_of_order_is_decided_in_this_method": true, "net_moment_μB_per_formula_unit": 1.94, "magnetisation_T": 0.069, "site_moments_μB": {"Ti1": -0.55, "Ti2": 0.75, "Ti3": 0.16}, "spin_polarisation_at_fermi_level_percent": -26, "with_spin_orbit": {"sizes_of_spin_moments_μB": {"Ti": {"from": 0.2, "to": 0.76}}, "net_spin_moment_μB_per_formula_unit": 2.23}, "without_it_on_the_same_k_points": {"sizes_of_spin_moments_μB": {"Ti": {"from": 0.19, "to": 0.75}}, "net_spin_moment_μB_per_formula_unit": 2.17}, "list_of_orders": [{"order": "the ground state's order (spins opposed in all of the Ti1–Ti2 pairs at 2.80 Å and none of the Ti1–Ti1 pairs at 4.75 Å)", "energy_meV_per_magnetic_atom": 0}, {"order": "spins opposed in all of the Ti1–Ti2 pairs at 2.80 Å and 1/3 of the Ti1–Ti1 pairs at 4.75 Å (0.4 μB on Ti)", "energy_meV_per_magnetic_atom": 12.0}, {"order": "no moments", "energy_meV_per_magnetic_atom": 14.9}]}, "structure": {"cell": {"a": 8.221, "c": 5.596}, "sites": [["Ti", "2c", "1/3", "2/3", 0], ["Ti", "2d", "1/3", "2/3", 0.5], ["Ti", "6k", 0.2236, 0, 0.2324], ["B", "1a", 0, 0, 0], ["Bi", "6k", 0.3931, 0, 0.7456]], "relaxed_in": "r²SCAN", "starting_structure": "a calculated one from the Alexandria database"}, "ground_state": {"method": "r²SCAN", "program": "dft", "energy_above_hull_meV_per_atom": 64}, "notes_on_the_results": {"notes": ["By their coarse meshes of k-points, the list's energies can be several meV off.", "The polarisation is averaged over about 0.1 eV, and is negative since it favours the minority spin.", "Spins are opposed in all of the Ti1–Ti2 pairs at 2.80 Å.", "This is the lowest state found from 18 collinear starts. The list's distances and energies, per magnetic atom, are from rougher runs with fewer k-points, on the structure relaxed from parallel spins. Some spins of a parallel start turned over by themselves, so there is no relaxed parallel state to compare with. The list leaves out further states, from +15.1 up. The atoms that count as magnetic here are 2/5 of the Ti."]}}